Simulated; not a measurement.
{"formula": "BaSr2Ga", "space_group": "P4/mmm", "property": "magnetic ground state among collinear orders", "method": {"name": "r²SCAN", "program": "dft", "known_error": "On metals with no moment on V to Ni or in an f shell in our tests, it told rightly whether a magnet has a net moment or is an antiferromagnet in 4 of 7, gave moments to 7 of 18 that have no magnetic order, and made weak magnets' moments several times too large. Its competing phases and elements may have used any of our builds. Put on one zero, their energies agreed within 0.13 meV per atom in nine of ten, but about one magnetic run in fifty ended in another state."}, "notes": ["The moments are spins alone, and a site's is that within a sphere whose radius is about 0.4 of its atom's shortest bond."], "caution": "Some of these results are doubtful; see the notes after them.", "structure": {"cell": {"a": 3.99, "c": 10.98}, "sites": [["Ba", "1a", 0, 0, 0], ["Sr", "2h", 0.5, 0.5, 0.3315], ["Ga", "1b", 0, 0, 0.5]], "relaxed_in": "r²SCAN", "starting_structure": "a calculated one from the Alexandria database"}, "values": {"magnetic_order": "antiferromagnetic", "kind_of_order_is_decided_in_this_method": true, "net_moment_μB_per_formula_unit": 0.0, "site_moments_μB": {"Ba": [0.12, -0.12]}}, "ground_state": {"method": "r²SCAN", "program": "dft", "energy_above_hull_meV_per_atom": 56}, "notes_on_the_results": {"notes": ["By their coarse meshes of k-points, the list's energies can be several meV off.", "Spins are parallel out to 8.92 Å, and opposed in all of the Ba–Ba pairs at 10.98 Å and in none at 11.29 Å. The spins form alternating (001) layers, 11.0 Å apart. DFT often gives a metal weak moments that the real one lacks, so this one's may not be real.", "This is the lowest state found from seven collinear starts. The list's distances and energies, per Ba, are from rougher runs with fewer k-points, on the structure relaxed from parallel spins. With the two compared states relaxed and with the full k-points, this state lies 49 meV per Ba below parallel spins. Most of the moment lies outside the spheres of the atoms that count as magnetic, so these energies aren't couplings between those atoms' spins."]}}